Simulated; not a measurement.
{"conductor": "IrAl (CsCl type)", "boundary": "Σ13 (320)[001] symmetric tilt boundary", "disorientation_deg": 22.6, "series": ["The resistance of grain boundaries in IrAl (CsCl type): symmetric tilt about [001]", "The resistance of the Σ13 (320)[001] symmetric tilt boundary in cubic conductors"], "method": "Landauer transmission at zero bias between two semi-infinite perfect crystals, from plane-wave PAW DFT in our DFT code, in r²SCAN, PBEsol, LAK (the meta-GGA of Lebeda, Aschebrock and Kümmel) and PBEsol+SOC (with spin–orbit coupling), all on one structure. The junction's potential comes from a slab of 117 atoms, with about 15 Å or more of each crystal, k-points that span 38 Å or more, a Gaussian smearing of 0.1 eV and no search for lower electronic states. The program then solved that slab again with Fermi–Dirac occupations at 300 K, on k-points that it chose for an error of 1% in the resistance (456 inequivalent ones in r²SCAN, where the table of runs counts the first run's). Each crystal's potential comes from a bulk run of its own. The plane waves fade out smoothly around 570 eV in r²SCAN, 330 eV in PBEsol, 570 eV in LAK and 330 eV in PBEsol+SOC. The conductance per area, G, is averaged over the electrons' energies at 300 K, with the atoms at rest, and is summed over 783 inequivalent k-points in r²SCAN, which the program refined. With G₁ and G₂ the perfect crystals' ballistic conductances, the specific resistance is 1/G − (1/G₁ + 1/G₂)/2, a formula that takes the arriving electrons' directions to be randomised. 1 fΩ m² is 10⁻¹⁵ Ω m².", "structure_found_by": "The clean boundary is flat, ordered and at 0 K. 1,288 trials on interatomic potentials, ranked by the learned potential PET-MAD, proposed its forms, at the crystal's own composition. r²SCAN relaxed the best in a periodic bicrystal, whose boundaries are about 13 Å apart, and this is the lowest that ended soundly, or the simplest that ties with it. It was then set between two perfect crystals at r²SCAN's lattice, which were held at the offset of that bicrystal's grains, and r²SCAN relaxed the 19 Å between them again, in a slab with about 7 Å or more of each.", "tests": "On 15 ordered grain boundaries in 11 conductors, 25 Å of each crystal in the slab changed the resistance by at most 0.5%. Relaxing a region about 10 Å thicker around each of those boundaries changed its resistance by at most 2%. As a second code, SIESTA with TBtrans repeated 200 of our smaller ordered boundaries in PBEsol, on the same structures and by the same formula. Of those, 95 had a guest, and 183 were drawn at random. It gave no result on 2 more. Our DFT code's whole resistance differed from SIESTA's by a median 1.3%, and by at most 20%.", "lab_check": "We found no usable measurement of the resistance of a boundary or fault in such a compound. On elemental metals' clean boundaries this method missed its lab check, as in earlier studies, since real polycrystals resisted up to several times as much.", "doubts": ["Some of these results are doubtful; see the notes after them."], "results": {"r²SCAN": {"specific_resistance_fOhm_m2": 7.47, "conductance_per_fOhm_m2": 0.09358, "perfect_crystal's_ballistic_conductance_per_fOhm_m2": 0.311, "percent_of_channels_reflected": 69.9, "program's_estimate_of_the_k_sum's_error_in_the_conductance_percent": 0.8}, "PBEsol": {"specific_resistance_fOhm_m2": 6.64, "conductance_per_fOhm_m2": 0.103, "perfect_crystal's_ballistic_conductance_per_fOhm_m2": 0.326, "percent_of_channels_reflected": 68.4, "program's_estimate_of_the_k_sum's_error_in_the_conductance_percent": 0.8}, "LAK": {"specific_resistance_fOhm_m2": 9.12, "conductance_per_fOhm_m2": 0.07899, "perfect_crystal's_ballistic_conductance_per_fOhm_m2": 0.282, "percent_of_channels_reflected": 72.0, "program's_estimate_of_the_k_sum's_error_in_the_conductance_percent": 0.8}, "PBEsol+SOC": {"specific_resistance_fOhm_m2": 7.48, "conductance_per_fOhm_m2": 0.09322, "perfect_crystal's_ballistic_conductance_per_fOhm_m2": 0.308, "percent_of_channels_reflected": 69.7, "program's_estimate_of_the_k_sum's_error_in_the_conductance_percent": 0.8}}, "range_across_methods_as_percent_of_their_mean": 32.2, "resistivity_that_one_such_boundary_across_a_line_every_10_nm_would_add_uOhm_cm": {"r²SCAN": 74.7, "PBEsol": 66.4, "LAK": 91.2, "PBEsol+SOC": 74.8}, "copper_calculated_likewise": {"boundary": "Σ5 (210)[001] symmetric tilt boundary", "specific_resistance_fOhm_m2": {"r²SCAN": 0.142, "PBEsol": 0.14, "LAK": 0.146}, "this_boundary's_over_that": {"r²SCAN": 53, "PBEsol": 47, "LAK": 62}}, "the_boundary": {"about": "In r²SCAN, for the clean boundary in the periodic bicrystal. A bond joins unlike atoms within 3.24 Å. An atom is disturbed if its neighbours lie, as a root mean square, over a tenth of the shortest bond from their places in either grain.", "lattice_constants_A": [2.994, 2.994, 2.994], "energy_J_m2": 1.574, "excess_volume_A3_per_A2": 0.47, "repeat's_area_A2": 32.3, "the_boundary's_plane_is": "no mirror or glide plane", "disturbed_atoms_per_nm2": 37.1, "net_bonds_missing_per_nm2": 18.6, "shortest_distances_A": {"bicrystal": {"Al–Al": 2.49, "Al–Ir": 2.48, "Ir–Ir": 2.75}, "bulk": {"Al–Al": 2.99, "Al–Ir": 2.59, "Ir–Ir": 2.99}}}, "its_electrons": {"method": "r²SCAN", "percent_reflected_at_0.15_eV_below_the_Fermi_level_at_it_and_0.15_eV_above": [68, 70, 69]}, "structure": {"repeat_in_the_plane_A": [[2.9936, 0.0, 0.0], [0.0, 10.7936, 0.0]], "lower_crystal": {"fills_the_heights_below_A": 3.355, "vectors_A": [[2.9936, 0.0, 0.0], [0.0, 10.7936, 0.0], [0.0, 4.1514, 0.8303]], "atoms_A": [["Ir", 0.0, 7.683, 4.393], ["Al", 1.497, 7.268, 6.469]]}, "atoms_between_A": [["Ir", 0.0, 3.534, 3.572], ["Al", 1.497, 5.604, 3.981], ["Ir", 0.0, 7.686, 4.382], ["Al", 1.497, 9.77, 4.804], ["Ir", 0.0, 1.059, 5.22], ["Al", 1.497, 3.132, 5.668], ["Ir", 0.0, 5.196, 6.052], ["Al", 1.497, 7.278, 6.451], ["Ir", 0.0, 9.359, 6.851], ["Al", 1.497, 0.654, 7.297], ["Ir", 0.0, 2.725, 7.735], ["Al", 1.497, 4.777, 8.193], ["Ir", 0.0, 6.868, 8.475], ["Al", 1.497, 8.948, 8.968], ["Ir", 0.0, 0.254, 9.313], ["Al", 1.497, 2.315, 9.914], ["Ir", 0.0, 4.382, 10.256], ["Al", 1.497, 6.494, 10.553], ["Ir", 0.0, 8.539, 10.942], ["Al", 1.497, 10.502, 11.344], ["Ir", 0.0, 1.848, 11.951], ["Ir", 0.0, 6.268, 12.512], ["Al", 1.497, 4.1, 12.586], ["Al", 1.497, 0.473, 13.71], ["Ir", 0.0, 9.011, 13.845], ["Al", 1.497, 6.946, 14.396], ["Ir", 0.0, 4.736, 14.851], ["Al", 1.497, 2.762, 15.223], ["Ir", 0.0, 0.693, 15.727], ["Al", 1.497, 9.372, 15.93], ["Ir", 0.0, 7.336, 16.502], ["Al", 1.497, 5.224, 16.849], ["Ir", 0.0, 3.138, 17.36], ["Al", 1.497, 1.059, 17.769], ["Ir", 0.0, 9.776, 18.165], ["Al", 1.497, 7.714, 18.55], ["Ir", 0.0, 5.632, 18.973], ["Al", 1.497, 3.556, 19.389], ["Ir", 0.0, 1.475, 19.836], ["Al", 1.497, 10.178, 20.212], ["Ir", 0.0, 8.101, 20.648], ["Al", 1.497, 6.031, 21.046], ["Ir", 0.0, 3.957, 21.471], ["Al", 1.497, 1.874, 21.897], ["Ir", 0.0, 10.587, 22.295]], "upper_crystal": {"fills_the_heights_above_A": 22.51, "vectors_A": [[-2.9936, 0.0, 0.0], [0.0, -10.7936, 0.0], [0.0, -4.1514, 0.8303]], "atoms_A": [["Ir", 2.994, 3.11, 17.32], ["Al", 1.497, 3.525, 19.396]]}}, "notes_on_the_results": {"doubts": ["In PBEsol, LAK and PBEsol+SOC: a crystal's potential in the slab strays from its bulk's by over 0.15 eV somewhere, so the slab may be too short.", "In the transmission's longer slab r²SCAN leaves a force of 0.18 eV/Å on a relaxed atom."]}, "run_times": ["r²SCAN relaxation between two leads, in our DFT code (79 atoms): 11 s on one H200.", "r²SCAN transmission in our DFT code (117 atoms): 639 s on one H200.", "PBEsol transmission in our DFT code (117 atoms): 268 s on one H200.", "LAK transmission in our DFT code (117 atoms): 667 s on one H200.", "PBEsol+SOC transmission in our DFT code (117 atoms): 2,597 s on one H200."]}